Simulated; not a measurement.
{"formula": "C7H19IN2", "space_group": "P2_1", "property": "relaxed structure and formation energy", "method": {"name": "r²SCAN+rVV10", "program": "dft", "known_error": "On molecular and organic crystals with hydrogen in our tests, none with a Hubbard U, it put 14 formation energies 0.1 eV per atom below their measured enthalpies, and made volumes 5% too small, on average. Its competing phases and elements may have used any of our builds. Put on one zero, their energies agreed within 0.13 meV per atom in nine of ten, but about one magnetic run in fifty ended in another state."}, "notes": ["The values with spin–orbit coupling rest on a further run, with no atom moved. All the others leave it out.", "The hull is built from a list of measured and predicted phases of these elements, in the same method. Most of those were relaxed by a learned potential and then loosely by DFT, which in a few left the potential's cell as it was.", "The formation energy leaves out zero-point energy, which matters with so much hydrogen, and in our tests those of compounds rich in N–H bonds lay 0.06 to 0.19 eV per atom below their measured enthalpies.", "The cohesive energy is relative to free atoms, and not to free molecules.", "An organic compound can lie far above the hull and still keep, since its bonds change only over high barriers.", "The groups are judged by their atoms' distances, and leave out bonds to metals.", "A label such as C1 counts that element's sites, in the structure's order.", "The formation energy is relative to graphite, H₂ molecules, N₂ molecules and solid I₂.", "Our list of phases has no other structure of this formula, so none was compared.", "In a crystal of molecules, the gap in r²SCAN+rVV10 was typically 35 to 45% narrower than by G₀W₀ in our tests.", "With spin–orbit coupling a gap in r²SCAN+rVV10 is usually too narrow, so it needn't be nearer the real one than the gap without."], "structure": {"cell": {"a": 5.43, "b": 18.203, "c": 5.395, "beta": 97.83}, "sites": [["C", "2a", 0.052, 0, 0.3009], ["C", "2a", 0.0922, 0.0627, 0.4891], ["C", "2a", 0.0984, 0.6425, 0.2013], ["C", "2a", 0.1402, 0.581, 0.3936], ["C", "2a", 0.2591, 0.9142, 0.0168], ["C", "2a", 0.2884, 0.9793, 0.1945], ["C", "2a", 0.3285, 0.659, 0.0797], ["H", "2a", -0.0197, 0.9525, 0.3937], ["H", "2a", 0.055, 0.1276, 0.9444], ["H", "2a", 0.038, 0.6924, 0.2898], ["H", "2a", 0.0937, 0.5149, 0.8524], ["H", "2a", 0.0227, 0.8469, 0.1994], ["H", "2a", 0.1114, 0.9229, 0.8608], ["H", "2a", 0.1577, 0.112, 0.4004], ["H", "2a", 0.1328, 0.7082, 0.7678], ["H", "2a", 0.2043, 0.5312, 0.3064], ["H", "2a", 0.2428, 0.0477, 0.6375], ["H", "2a", 0.2157, 0.7968, 0.0346], ["H", "2a", 0.2914, 0.5965, 0.5406], ["H", "2a", 0.3233, 0.8389, 0.3061], ["H", "2a", 0.3522, 0.0262, 0.0933], ["H", "2a", 0.3887, 0.6087, 0.9925], ["H", "2a", 0.429, 0.7297, 0.8087], ["H", "2a", 0.4375, 0.9672, 0.3476], ["H", "2a", 0.4311, 0.9031, 0.9396], ["H", "2a", 0.4812, 0.6759, 0.2224], ["N", "2a", 0.197, 0.846, 0.1464], ["N", "2a", 0.2802, 0.7193, 0.8998], ["I", "2a", 0.2627, 0.3132, 0.4318]], "relaxed_in": "r²SCAN+rVV10", "before_relaxation": {"source": "a measured one from the Crystallography Open Database", "space_group": "P2_1", "cell": {"a": 5.516, "b": 18.731, "c": 5.534, "beta": 95.22}, "sites": [["C", "2a", 0.0648, 0, 0.3256], ["C", "2a", 0.0968, 0.0635, 0.4958], ["C", "2a", 0.0974, 0.645, 0.2123], ["C", "2a", 0.1285, 0.5825, 0.3869], ["C", "2a", 0.273, 0.9132, 0.054], ["C", "2a", 0.2948, 0.9783, 0.2172], ["C", "2a", 0.322, 0.6629, 0.0909], ["H", "2a", 0.0061, 0.9598, 0.4138], ["H", "2a", 0.0333, 0.134, 0.9115], ["H", "2a", 0.049, 0.6866, 0.3003], ["H", "2a", 0.0586, 0.5115, 0.8049], ["H", "2a", 0.073, 0.8491, 0.247], ["H", "2a", 0.1437, 0.921, 0.9258], ["H", "2a", 0.1472, 0.1044, 0.4055], ["H", "2a", 0.153, 0.726, 0.83], ["H", "2a", 0.1806, 0.5411, 0.2997], ["H", "2a", 0.2261, 0.0529, 0.6215], ["H", "2a", 0.251, 0.8131, 0.084], ["H", "2a", 0.2567, 0.5938, 0.5128], ["H", "2a", 0.336, 0.839, 0.304], ["H", "2a", 0.3494, 0.0183, 0.1244], ["H", "2a", 0.3673, 0.6222, 0.9962], ["H", "2a", 0.405, 0.731, 0.835], ["H", "2a", 0.4197, 0.9692, 0.3485], ["H", "2a", 0.4237, 0.9068, 0.979], ["H", "2a", 0.455, 0.6724, 0.2136], ["N", "2a", 0.2205, 0.8476, 0.1892], ["N", "2a", 0.2843, 0.725, 0.9322], ["I", "2a", 0.2501, 0.3152, 0.4022]]}}, "values": {"formation_energy_eV_per_atom": -0.235, "energy_above_hull_meV_per_atom": 52, "cohesive_energy_eV_per_atom": 4.01, "band_gap_eV": 5.14, "gap_is_direct": false, "least_direct_gap_eV": 5.15, "density_g_per_cm3": 1.62, "volume_Å3_per_atom": 9.11, "magnetic_order": "none", "formation_energy_with_spin_orbit_eV_per_atom": -0.234, "band_gap_with_spin_orbit_eV": 4.9, "least_direct_gap_with_spin_orbit_eV": 4.93, "covalent_groups_of_non_metals_per_formula_unit": {"C7H19N2": 1}, "dimensions_of_bonding": 0, "is_polar": true, "nearest_neighbours_Å": {"H–N": 1.02, "C–H": 1.09, "H–I": 2.53}, "neighbours": {"C1, C2, C3, C4 and C6": "2 H at 1.10 Å (105 to 106° apart) and 2 C at 1.52 Å (C–C–C 113 to 114°)", "C5 and C7": "2 H at 1.09 to 1.10 Å (107 to 108° apart), 1 N at 1.46 to 1.49 Å and 1 C at 1.52 Å (N–C–C 111°)", "H1, H2, H3, H4, H6, H7, H9, H10, H12, H14, H15, H17, H18 and H19": "1 C at 1.09 to 1.10 Å", "H5 and H8": "1 N at 1.02 to 1.03 Å, facing 1 I at 2.75 to 2.97 Å (N–H···I 126 to 146°)", "H11": "1 N at 1.09 Å, facing 1 N at 1.65 Å (N–H···N 171°)", "H13 and H16": "1 N at 1.02 to 1.03 Å, facing 1 I at 2.53 to 2.72 Å (N–H···I 156 to 158°)", "N1": "3 H (2 at 1.03 and 1 at 1.09 Å) and 1 C at 1.49 Å", "N2": "2 H at 1.02 Å (107° apart) and 1 C at 1.46 Å", "I": "1 H at 2.53 Å"}, "lowest_mixture_of_other_formulas": [{"formula": "CH4", "space_group": "I-43m", "share_of_atoms": 0.517, "formation_energy_eV_per_atom": -0.258, "structure_is_from": "the Materials Project"}, {"formula": "NH4I", "space_group": "P4/nmm", "share_of_atoms": 0.207, "formation_energy_eV_per_atom": -0.499, "structure_is_from": "the Materials Project"}, {"formula": "NH3", "space_group": "P2_13", "share_of_atoms": 0.138, "formation_energy_eV_per_atom": -0.365, "structure_is_from": "the Materials Project"}, {"formula": "C", "share_of_atoms": 0.138}], "energy_above_that_mixture_meV_per_atom": 52}, "measured": ["Measured at 290 K: a = 5.516 Å, b = 18.731 Å, c = 5.534 Å and β = 95.22° (Reiss, Acta Crystallographica E, 2011; COD 2232098). The relaxed volume is 7.2% smaller. In the measured cell, the relaxed fractional coordinates put every atom but H within 0.26 Å of its measured place, and every H within 0.47 Å. A measured place of H is often rough, above all where it was found with X-rays, which hardly see H and put it too near the atom that it is bonded to."], "notes_on_the_results": {"notes": ["DFT reaches this structure both by itself and after a learned potential has taken the relaxation's first steps. No distortion of lower symmetry was looked for, except any that an order of spins or orbitals brings, so the crystal may be unstable against one.", "Its volume ends 7% smaller than in the measured structure from which it began. The calculation leaves out thermal and zero-point expansion.", "The strongest bonds, judged by their lengths, form separate C₇H₁₉N₂ groups and single I atoms, and the shortest contact between those is H–N at 1.65 Å. That joins two of one kind of part, and not parts of different kinds. Between atoms other than H it is N–N at 2.73 Å.", "No moments survive from a start with parallel spins.", "The band gap is indirect, from the zone-boundary point k = (0.5, 0, 0) to Γ. The least direct gap lies at the zone-boundary point k = (0.5, 0, 0). Here k is in the reciprocal axes of the conventional cell."]}, "run_times": {"relaxation_and_ground_state": ["The learned potential PET-MAD, first guess at the structure, which DFT may not use (58 atoms): 42 s on 4 vCPUs (AMD EPYC).", "r²SCAN+rVV10 single point, 3 runs (58 atoms, 16 k-points): from 10 s to 19 s (spin-polarised) on 16 vCPUs (AMD EPYC), summing to 46 s.", "r²SCAN+rVV10 relaxation, 4 runs (58 atoms): from 19 s (12 k-points, 8 steps) to 37 s (16 k-points, 12 steps) on 16 vCPUs, summing to 1.8 min.", "r²SCAN+rVV10 single point with band energies, 2 runs (58 atoms, 20 k-points): 18 s (bands at 56 k-points) and 18 s (bands at 22 k-points) on 16 vCPUs (AMD EPYC).", "r²SCAN+rVV10+SOC single point with band energies, 2 runs (58 atoms, 16 k-points): 31 s (with a search for the band edges over many further k-points) and 39 s (bands at 14 k-points) on 16 vCPUs (AMD EPYC).", "Together these used 72 vCPU-minutes."]}}